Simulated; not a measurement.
{"formula": "TlBa2LaCu2O7", "space_group": "Pmm2", "property": "altermagnetism and spin splitting", "method": {"name": "r²SCAN+U (U = 3 eV on Cu)", "program": "dft", "known_error": "Its classing of a given order agreed with a second analysis for all 137 antiferromagnets in our tests, so it is as sure as the calculated order and structure."}, "notes": ["The values leave out spin–orbit coupling.", "The remaining notes are on the crystal's structure and ground state.", "In our tests on ten oxides and oxychlorides of divalent Cu, the gap in r²SCAN with a U missed measured ones by 0.4 eV on average, and was from 1.0 too narrow to 0.4 too wide.", "r²SCAN+U can choose the wrong magnetic order, or give one to a crystal that really has none.", "Where Cu is beyond divalent, the gap and the moments can be false: r²SCAN with a U gave both to LaCuO₃, whose films are paramagnetic metals (Wang et al., arXiv:2504.07369, 2025)."], "values": {"is_altermagnet": false, "largest_spin_moment_within_a_sphere_μB": 0.58, "best_other_order_less_best_altermagnet_meV_per_magnetic_atom": -157}, "structure": {"cell": {"a": 3.916, "b": 12.624, "c": 3.944}, "sites": [["Tl", "1a", 0, 0, 0], ["Ba", "2h", 0.5, 0.2043, 0.4399], ["La", "1d", 0.5, 0.5, 0.4404], ["Cu", "2g", 0, 0.3588, 0.9398], ["O", "1c", 0.5, 0, 0.3187], ["O", "2g", 0, 0.1652, 0.9215], ["O", "2g", 0, 0.3749, 0.4397], ["O", "2h", 0.5, 0.3757, 0.9414]], "relaxed_in": "r²SCAN+U (U = 3 eV on Cu)", "starting_structure": "a calculated one from the Materials Project"}, "ground_state": {"method": "r²SCAN+U", "program": "dft", "energy_above_hull_meV_per_atom": 0, "magnetic_order": "antiferromagnetic"}, "notes_on_the_results": {"notes": ["In the calculated order, spins are opposed in all of the Cu–Cu pairs at 3.57 Å and in all at 3.92 Å. The real crystal's pattern can be another.", "It isn't an altermagnet, since a translation takes one spin's atoms to the other's, which makes the two spins' bands the same at every k-point. Of the orders that were searched, the best altermagnet lies 157 meV per Cu higher. That compares the best order of each sort on the structure and k-points of the search's rougher runs, and so leaves out what each gains by relaxing."]}}